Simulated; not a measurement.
{"formula": "CuGaSiSe4", "space_group": "I-4", "property": "effective masses", "method": {"name": "r²SCAN without spin–orbit coupling or phonons, as the bare bands' conductivity masses, averaged over each edge's carriers at 300 K", "program": "The DFT code and BoltzTraP2 26.3.1", "known_error": "In our tests against HSE06 with spin–orbit coupling, r²SCAN's mean masses were 8% off for the electrons of 12 semiconductors and 13% off for the holes of nine, which were mostly too light."}, "notes": ["A carrier's mass is the harmonic mean over directions.", "The distance to the next band is the least at one k-point, among the states within 0.1 eV of the edge.", "Spin–orbit coupling splits a degenerate valence top, and can make the holes' density-of-states mass lighter.", "The remaining notes are on the crystal's structure and ground state.", "r²SCAN puts Cu's and Ag's filled d levels too high, so such a compound's gap is typically 0.6 to 1.1 eV too narrow, and can close."], "values": {"electron_mass_mₑ": 0.24, "electron_masses_by_direction_mₑ": {"in the ab plane": 0.19, "along c": 0.48}, "electron_density_of_states_mass_mₑ": 0.25, "effective_density_of_conduction_states_at_300_K_per_cm3": 3.1e+18, "conduction_bottom_at": "Γ", "distance_to_the_next_conduction_band_eV": 0.76, "hole_mass_mₑ": 1.2, "hole_masses_by_direction_mₑ": {"in the ab plane": 1.2, "along c": 1.2}, "hole_density_of_states_mass_mₑ": 3.1, "effective_density_of_valence_states_at_300_K_per_cm3": 1.3e+20, "valence_top_at": "Γ", "distance_to_the_next_valence_band_eV": 0.0}, "structure": {"cell": {"a": 5.63, "c": 10.279}, "sites": [["Cu", "2a", 0, 0, 0], ["Ga", "2b", 0, 0, 0.5], ["Si", "2c", 0, 0.5, 0.25], ["Se", "8g", 0.2454, 0.2527, 0.1344]], "relaxed_in": "r²SCAN", "starting_structure": "a calculated one, made by putting other elements into a structure from the Materials Project or the Crystallography Open Database and relaxing it with the learned potential PET-OMat"}, "ground_state": {"method": "r²SCAN", "program": "dft", "energy_above_hull_meV_per_atom": 8, "magnetic_order": "none"}, "notes_on_the_results": {"notes": ["Two bands meet at the valence top."]}, "run_times": {"this_property": ["r²SCAN single point with band energies, 2 runs (7 atoms, 4×4×4 k-mesh): 19 s (bands at 67 k-points) and 24 s (bands at 96 k-points) on 4 vCPUs (AMD EPYC).", "r²SCAN single point with band energies, 4 runs (7 atoms, 4×4×4 k-mesh): from 12 s to 18 s (both of those: bands at 320 k-points) on 16 vCPUs (AMD EPYC), summing to 59 s.", "BoltzTraP2, band interpolation and Boltzmann transport (7 atoms, 4 bands, 690 irreducible k-points): 45 s on 4 vCPUs (Intel Xeon).", "Together these used 22 vCPU-minutes."]}}